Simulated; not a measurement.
{"film": "CuAl2", "face": "θ-CuAl₂(101)", "precursor": "Cu(dmap)2", "co_reactants": ["AlH3(N(CH3)3)"], "abbreviations": {"Hdmap": "1-dimethylamino-2-propanol, C5H13NO", "dmap": "1-dimethylamino-2-propoxide, C5H12NO"}, "about": "A calculated cycle of thermal atomic layer deposition (ALD), in growth on one face of the film itself, so it says nothing of nucleation on another material. Its values are calculated, and use a measurement only where they say so. The precursor and the process may never have been tried, and volatility wasn't calculated. * marks an adsorbed species, (g) a gas and (s) a solid. Formulas show which atoms are joined, and no multiple bonds.", "caveat": "In rev-vdW-DF2's tests of this slab with Cl, CO and an adatom, a finer k-mesh than the energies' moved an energy of adsorption by up to 0.03 eV (2.5%), a wider cell (where the site was the same) by 0.01 eV (1.1%), and more held layers by 0.11 eV (10.4%), where the percentages are of those energies' mean size. By rev-vdW-DF2's static energies this ending would take up more Al even at the film's Al-poor limit, so a lone fragment here binds to a face that would probably be partly covered. The film is taken to be this form of the crystal, though it may grow in another, or be amorphous.", "series": ["Thermal ALD on θ-CuAl₂(101) with AlH3(N(CH3)3), in which the metal's precursor changes", "Thermal ALD on θ-CuAl₂(101) from Cu(dmap)2, in which the co-reactant changes", "Thermal ALD from Cu(dmap)2 and AlH3(N(CH3)3), in which the film or its face changes"], "conditions": "Cu(dmap)2 at 10 Pa for 2 s, then AlH3(N(CH3)3) at 100 Pa for 10 s, each followed by 5 s in vacuum.", "method": {"slab": "The slab was cut from the crystal at rev-vdW-DF2's lattice (a = 6.044, c = 4.870 Å), and is 6.3 Å thick, with its lowest 42% of atoms held and Al and Cu outermost. In rev-vdW-DF2 its surface energy is 20% above that of the lowest face that was tried, (001), at chemical potentials midway between those of the film's equilibria with its two neighbouring solids.", "dft": "Plane-wave PAW DFT in our DFT code. Each adsorbed fragment and each step was calculated alone on a slab about 11 to 14 Å wide. Learned potentials proposed poses and paths, and rev-vdW-DF2 gave the structures and the adsorbates' harmonic vibrations. r²SCAN+rVV10, optB88-vdW and RPBE are single points on those. optB88-vdW is close kin to rev-vdW-DF2, so their agreement shows little. RPBE has no dispersion, and can leave a molecule unbound on those structures, which acts as a false barrier to its landing, so its kinetics means little for bulky precursors.", "network": "The steps were listed by rule: the loss of each ligand, the scissions of small fragments, chosen transfers of H and of ligands, and the ways to volatile products. A step outside that list may be faster. A metal complex or silane that any of our cycles doses is taken only in the pose in which it lands, even where a step makes it on the face. Some have a form that is lower by 0.2 to about 2 eV, so such a step can be far too slow. A larger ligand breaks down only by the one or two routes that a rough search with the learned potential PET-MAD found easiest, and takes H in one order. That choice matters: for one Ru precursor, adding other cycles' carbon fragments cut the growth 7 to 600 times, and the precursor's own deposition thousands of times. The co-reactant by itself runs on all this cycle's steps, which depend on the precursor's ligands, so its own deposit, and whether growth counts as self-limited, can differ greatly between cycles on one face.", "rates": "Harmonic transition-state theory, on the adsorbates' own modes less a saddle's lowest, with those under 50 cm⁻¹ raised to that, and ideal gases with their full entropy. There's no tunnelling, and equivalent paths count once. Diffusion and a molecule's landing in its adsorbed state are assumed to have no barrier. An atom joins or leaves a solid, with no barrier, as a bare adatom. On a flat face a lone one usually lies well above the solid, so the last ligand may leave more easily at a real step or island. A metal atom can also do so with one of the face's O, as at a kink, and in a further run with one halogen. Either can give etching, which may or may not be real. Where DFT's layers of a compound film's own elements, or of Al or Zn, gather into islands, atoms also pass straight between those and the solids, which can speed etching as well as growth, though a step's values are a lone adatom's. Other atoms first have to leave theirs.", "simulation": "Our own mean-field rate equations, with 15 sites a nm² and nothing fitted to measurements, ran from the clean face for up to 100 cycles. Residues can go on building up for thousands, so even a growth that isn't marked as still changing may later fall, or stop. By-products never return, one with a metal, Si or B but no C or H leaves no faster than its vapour pressure in that functional allows (where it isn't also a reactant, and the calculated solids and 100 Pa of O2 can make it up; RPBE's is often many powers of ten above the others', and can give false etching), and the face keeps its structure. In a cycle, residues stay on top and block the face, and a solid that their chemical potentials favour is only noted. The precursor was also run by itself, on the steps that all its cycles on this face share, and once more with its metal's carbides, nitrides, oxides and phosphides free to grow and one atomic layer of the film within reach. Any carbon of its own can also become graphite, with no barrier, in a third such run, and in no other. In those three its own O, and its N except on a nitride, are crowded as its other fragments are. No other solid has a surface of its own, so the model can miss the growth of an oxide that ends a real window. The cycles ended sooner only where they repeated exactly, or were very slow to integrate. Any others are marked as still changing if their deposit varied by over 5% plus 0.005 atoms a nm² in the last 30, unless they swing. A swing's mean can depend on the time steps. The metal and each calculated compound of the film's two elements can grow, with no barrier to nucleation or to mixing, though a bare metal atom reaches a compound only through its pure solid, and one atomic layer of the earlier film can react in each cycle, or in the whole of a reactant's run by itself. Many windows rest on that depth. Bare foreign adatoms that are under 1e-20 a site name no solid, unless the face also holds islands of them, or bare carbon chains.", "crowding": "A fragment's binding weakens as in DFT's layers of it, or of one with the same two or more atoms other than H, and steeply beyond the densest, which a small cell can make too sharp for a large ligand. Any other, and NH3, is raised by the layer's spreading pressure times its van der Waals footprint, and if it's volatile by at most its binding. Any attraction in DFT's layers is left out, unless single atoms gather into islands. A gas with a calculated vapour pressure counts as volatile above 1e-4 Pa, a sharp switch that can itself start or stop the growth. Only this cycle's own layers lend their curves, so another cycle on this face may crowd the same fragment differently. A molecule that may lie on top of the layer takes almost no room, so one that evaporates slowly can pile up past a layer. A metal complex's saddle is raised as its reactants are, and any other by the mean of its two sides. There are no hydrogen bonds between unlike species, so NH3 and H2O are hindered too much. In 5678 of our rev-vdW-DF2 calculations of a fragment or a saddle in a layer of another, made after this rule was chosen, the mean rise was 0.52 eV, and 0.80 eV by this rule, whose mean error was 0.50 eV (77% of the rises' mean size). 40% of those layers were of O, CO, Cl or F, and 75% on pure metals. A full layer can jam, since a step's products need their whole size in it, which can give a false lack of growth. Growth can be very sensitive to those sizes: making one residue 7% smaller cut one cycle's a hundredfold, and giving fragments that differ only in H their own sizes, in place of one, moved some onsets by over 200 K, in several functionals alike. The model also assumes that H crowds only H, that bare metal atoms crowd only each other, that a co-reactant's own O, N, halogen, Si, B, Al or Zn species crowd only each other (but for O beside a halide or oxide precursor), and that all the rest crowd each other. In DFT's layers those groups do crowd each other. The assumption stands in for a real layer's defects and for reactions on top of it, so the groups' amounts can add up to more than a real face holds. One further run has a single group. Where a layer was calculated in two cells, and its lone fragment binds more strongly in the wider one than in the narrower, that gain is left out, as is any smaller repulsion. Once off its Al, the alane's amine is crowded with the precursor's residues, on its own layer's curve, but is raised by at most its binding."}, "checks_against_measurements": ["This model missed our pass mark against published processes (70% of each outcome right, and temperatures within 50 K, better than guessing their median and 75% in order). So did an earlier version, whose cases guided its changes. It ran at its own doses, on flat faces, and is fitted to no case, but wasn't built blind to any. Growth counted, self-limited or not, at any temperature that the paper tried, unless one foreign solid stayed favoured. The figures are rev-vdW-DF2's. Its new cases are too few for a pass. Of 6 processes that grew the metal, it grew it in 3, but all of those are just old cases with one more dose. In 6 that grew an oxide or a nitride, it grew no metal, but nothing else either. For 7 precursors, its temperatures of decomposition were a mean 219 K from the published ones (42% of the absolute temperature; +162 K with its sign), or 120 K (23%; +40 K) if their carbon can become graphite, against 85 K for guessing their median. Many of the published ones are only upper bounds, and one is disputed. On the old cases, which are no test of the changes, it grew the metal in 19 of the 24 that did (RPBE in 4, and rev-vdW-DF2 in 2 if every adsorbate crowds every other), and wrongly in 3 of the 11 that didn't. It was off by 78 K (16%; +58 K) in 18 lowest reported temperatures of growth, against 47 K for guessing, and by 267 K (50%; +255 K) in 8 of decomposition, or 126 K (24%; +37 K) with graphite, against 86 K. Temperatures outside 50 to 650 °C count as those ends, and without graphite 9 of the 15 precursors didn't decompose below 650 °C. Most of the processes that grew the metal burn the ligands of Ru, Rh or Ir, and none confirms the model's growth from a chloride, or of a silicide or an aluminide.", "The model also missed our pass mark on published processes for Co, Cu, Ni, Pt, W and four nitrides, with no silicide or aluminide among them. They were listed beforehand, but the model was then changed after runs on closely related cycles, and a few weren't calculated. In rev-vdW-DF2 it grew the metal in 13 of 15 that did (7 if every adsorbate crowds every other, and 4 in RPBE), though two of those were only a Cu precursor's own decomposition. The count stayed at 13 until more of nitrogen's steps were added, which made it 14, but that came after these results had been seen, so the gain is no test. It grew the metal in just 2 of 12 more that had been set aside as poorer tests. It grew a conducting nitride in 2 of 10 that did, and only from 450 °C. Of 28 that gave an oxide, another nitride or nothing, it wrongly grew the conductor in 11 (4 with that crowding), and nothing in 14. With O₂ or O₃ as the only co-reactant, all 12 processes of Co, Cu, Ni and W really gave oxides, but it gave the metal in 7. It was off by a mean 122 K (23% of the absolute temperature; +89 K with its sign) in 11 lowest reported temperatures of growth, most of all on the nitrides, against 79 K for guessing their median. In 11 temperatures of decomposition, many only bounds and none on Cu or Ni, it was off by 264 K (51%; +264 K), or 135 K (26%; +84 K) with graphite, against 66 K. Those figures count as 650 °C the 2 that didn't grow below that, and the 7 that didn't decompose (1 with graphite).", "Against the tabulated enthalpies of 26 whole reactions of 12 precursors (halides, carbonyls and RuO₄), for each molecule of precursor, the mean absolute error was 1.57 eV (47% of the mean size) in rev-vdW-DF2, 1.59 (47%) in r²SCAN+rVV10, 1.94 (57%) in optB88-vdW and 1.76 (52%) in RPBE. Every one was too far uphill in every method, so the methods' spread doesn't show this error. VASP repeated three of them in all but RPBE, and was a further 0.05 to 0.36 eV uphill (2% to 13% of the error). In rev-vdW-DF2, 93 differences between them of over 0.3 eV (5.1 on average) were 15% off, and 95% had the right sign. So rev-vdW-DF2 missed our pass mark (0.5 eV and 15%). For 3 that burn two precursors' ligands, the mean absolute error was 5.53 eV (8.9% of the mean size) in rev-vdW-DF2, 4.46 (7.1%) in r²SCAN+rVV10, 5.67 (9.1%) in optB88-vdW and 4.88 (7.8%) in RPBE. So rev-vdW-DF2 missed our pass mark (the same).", "Against 15 barriers of small molecules on Ru, Rh, Ir and NiAl, derived from measurements (three are those of functionals that match molecular beams, one of them RPBE), the mean absolute error was 0.41 eV (46% of the mean size) in rev-vdW-DF2, 0.50 (55%) in r²SCAN+rVV10, 0.35 (39%) in optB88-vdW and 0.16 (18%) in RPBE. On average rev-vdW-DF2 put the 7 from the gas 0.56 eV (77%) too low, the 5 splittings on the surface 0.29 eV (31%) too low and the 3 recombinations 0.28 eV (22%) too high. In rev-vdW-DF2, 29 differences between them of over 0.2 eV (0.87 on average) were 58% off, and 86% had the right sign. So rev-vdW-DF2 missed our pass mark (0.2 eV and 25%, with differences under 50% off and 85% right in sign). RPBE met it. Trends between faces are barely tested. No measured case had a halogen, a precursor or a large ligand, or was on Mo or a silicide.", "Against 9 binding energies of H, O and small molecules on Ru, Rh and Ir, derived from measurements, the mean absolute error was 0.33 eV (29% of the mean size) in rev-vdW-DF2, 0.49 (43%) in r²SCAN+rVV10, 0.33 (29%) in optB88-vdW and 0.29 (25%) in RPBE. In rev-vdW-DF2, all of them were too strong. RPBE's error is mostly that of NH₃ and two alkanes, which it binds too weakly or not at all. In rev-vdW-DF2, 7 differences between them of over 0.2 eV (0.61 on average) were 25% off, and 100% had the right sign. So rev-vdW-DF2 missed our pass mark (0.2 eV and 25%, with differences under 50% off and 85% right in sign). Trends between faces are barely tested. No measured case had a halogen, a precursor or a large ligand, or was on Mo or a compound."], "this_network": {"fragments": 107, "steps": {"with a saddle": 156, "with no saddle on their lowest proposed path": 2, "with an estimated top": 2}, "layers": 20}, "how_steps_are_given": "Each functional's list is the reaction energy and the barrier (electronic, in eV), and log10 of the rate constant per second at 200, 300 and 400 °C. All are for the bare face, and count from reactants that lie apart, so crowding changes them. A rate is the constant times each reactant's coverage, and a landing's is for one site at its dose's pressure. The bonds and the prefactor are rev-vdW-DF2's, and the prefactor goes with the electronic barrier at 300 °C. The lists of fastest steps rank only scissions, chosen transfers and desorption, and not additions or most other reverse steps, which may be faster.", "cycle": {"simulation": "rev-vdW-DF2's at 175 °C", "outcome": "the cycles deposit an excess of the co-reactant's metal, off the film's composition, with solid Al2O3 favoured; the co-reactant by itself, from the clean face, goes on depositing its own metal", "its last cycle's balance for each Cu atom, to two figures, without traces but with side reactions, which an endless supply of gas can make huge": "Cu(dmap)2(g) + 8500 AlH3(N(CH3)3)(g) → 0.027 Cu2Al3(s) + 0.93 CuAl2(s) + 8500 Al(s) + 1.9 AlH2(dmap)(g) + 2.5 AlH3(g) + 0.096 CH3N(CH3)CH2C(CH3)O(g) + 8500 N(CH3)3(g) + 13000 H2(g)", "route": "One closed route along that cycle's net flows, for one unit of CuAl2. Others run beside it, so its net reaction needn't be the balance.", "net": {"reaction": "Cu(dmap)2(g) + 4 AlH3(N(CH3)3)(g) → CuAl2(s) + 2 AlH2(dmap)(g) + 4 N(CH3)3(g) + 4 H2(g)", "electronic energy, and free energy at 200, 300 and 400 °C with each gas at 1 bar, in eV": {"rev-vdW-DF2": [-3.49, -6.74, -7.37, -8.0], "r²SCAN+rVV10": [-3.28, -6.54, -7.16, -7.8], "optB88-vdW": [-2.98, -6.24, -6.87, -7.5], "RPBE": [-4.2, -7.46, -8.08, -8.71]}, "agreement": "The functionals agree on the sign at 300 °C, where they differ by up to 1.21 eV, or 16% of its mean size.", "by_other_methods": {"about": "Enthalpy at 298 K, partly from measurement. The gases and the solid's free atoms are in each method, in Gaussians, with rev-vdW-DF2's vibrations. The atoms condense by their elements' measured enthalpies of sublimation (CRC Handbook, 2000), and a compound forms from its elements in rev-vdW-DF2. It has no spin–orbit coupling, whose lowering of a heavy atom would put deposition further downhill. No rate or simulation uses it. Against the tabulated enthalpies of 12 reductions of gaseous halides and oxides by H₂, the mean absolute error was 0.46 eV (20% of the mean size) in ωB97M-V, 0.55 (23%) in ωB97M(2) and 0.35 (15%) in CCSD(T). So ωB97M-V missed our pass mark (0.5 eV and 15%). On the 26 reactions by which the slabs' methods were checked, the mean absolute error was 0.72 eV (21% of the mean size) in ωB97M-V, 0.85 (25%) in ωB97M(2) and 0.32 (9.4%) in CCSD(T). On the 3 that burn ligands, the mean absolute error was 1.68 eV (2.7% of the mean size) in ωB97M-V, 1.68 (2.7%) in ωB97M(2) and 0.32 (2.1%) in CCSD(T) (on the 1 that gave a value). No scored case had Rh or Ir.", "enthalpy_at_25_°C_eV": {"ωB97M-V": -3.07, "ωB97M(2)": -3.02}}}, "doses": [{"dose": "Cu(dmap)2", "sum": "2 Al(s) + Cu(dmap)2(g) + 2 Al* → CuAl2(s) + 2 Al(dmap)*", "steps": [{"step": "Cu(dmap)2(g) → Cu(dmap)2*", "rev-vdW-DF2": [-4.11, 0.0, 3.7, 3.7, 3.6], "r²SCAN+rVV10": [-4.27, 0.0, 3.7, 3.7, 3.6], "optB88-vdW": [-4.36, 0.0, 3.7, 3.7, 3.6], "RPBE": [-2.34, 0.0, 3.7, 3.7, 3.6]}, {"step": "Cu(dmap)2* → Cu(dmap)* + dmap*, with no saddle by assumption", "note": "Many starts of Cu(dmap)2* fell apart as they relaxed on the learned potential PET-MAD, so the simulation lets it split and rejoin with no saddle, beside any path that has one. DFT didn't test that.", "reaction_energy_eV": {"rev-vdW-DF2": -1.47, "r²SCAN+rVV10": -1.61, "optB88-vdW": -1.38, "RPBE": -1.08}}, {"step": "Cu(dmap)* → Cu* + dmap*", "rev-vdW-DF2": [-0.17, 0.39, 8.9, 9.5, 10.0], "r²SCAN+rVV10": [-0.01, 0.52, 7.4, 8.3, 9.0], "optB88-vdW": [-0.21, 0.35, 9.3, 9.9, 10.3], "RPBE": [-0.08, 0.31, 9.7, 10.2, 10.6], "bonds_at_the_saddle": "Cu–N 2.96 Å", "log10_prefactor": 12.9}, {"step": "Al(s) → Al*", "times": "2", "reaction_energy_eV": {"rev-vdW-DF2": 0.02, "r²SCAN+rVV10": -0.05, "optB88-vdW": 0.02, "RPBE": 0.04}}, {"step": "Al* + dmap* → Al(dmap)*", "times": "2", "rev-vdW-DF2": [-0.37, 0.69, 6.0, 7.3, 8.2], "r²SCAN+rVV10": [-0.49, 0.72, 5.7, 7.0, 8.0], "optB88-vdW": [-0.34, 0.71, 5.9, 7.2, 8.1], "RPBE": [-0.58, 0.37, 9.5, 10.1, 10.6], "bonds_at_the_saddle": "Al–N 3.16 Å", "log10_prefactor": 13.4}, {"step": "Cu* → Cu(s)", "reaction_energy_eV": {"rev-vdW-DF2": 0.0, "r²SCAN+rVV10": 0.02, "optB88-vdW": -0.02, "RPBE": 0.13}}, {"step": "1/2 Cu(s) + Al* → 1/2 CuAl2(s)", "times": "2", "reaction_energy_eV": {"rev-vdW-DF2": -0.27, "r²SCAN+rVV10": -0.19, "optB88-vdW": -0.28, "RPBE": -0.27}}]}, {"dose": "AlH3(N(CH3)3)", "sum": "4 AlH3(N(CH3)3)(g) + 2 Al(dmap)* → 2 Al(s) + 2 AlH2(dmap)(g) + 2 Al* + 4 N(CH3)3(g) + 4 H2(g)", "steps": [{"step": "AlH3(N(CH3)3)(g) → AlH3(N(CH3)3)*", "times": "4", "rev-vdW-DF2": [-1.18, 0.0, 4.9, 4.9, 4.9], "r²SCAN+rVV10": [-1.4, 0.0, 4.9, 4.9, 4.9], "optB88-vdW": [-1.16, 0.0, 4.9, 4.9, 4.9], "RPBE": [-0.29, 0.0, 3.1, 2.7, 2.5]}, {"step": "AlH3(N(CH3)3)* → AlH2(N(CH3)3)* + H*", "times": "4", "rev-vdW-DF2": [-0.29, 0.22, 11.0, 11.4, 11.6], "r²SCAN+rVV10": [-0.42, 0.15, 11.8, 12.0, 12.1], "optB88-vdW": [-0.21, 0.27, 10.5, 10.9, 11.2], "RPBE": [-0.44, 0.21, 11.1, 11.4, 11.7], "bonds_at_the_saddle": "Al–H 2.06 Å", "log10_prefactor": 13.3}, {"step": "AlH2(N(CH3)3)* → AlH(N(CH3)3)* + H*", "times": "4", "rev-vdW-DF2": [-0.2, 0.18, 11.5, 11.8, 12.0], "r²SCAN+rVV10": [-0.39, 0.09, 12.4, 12.6, 12.7], "optB88-vdW": [-0.15, 0.21, 11.2, 11.5, 11.8], "RPBE": [-0.21, 0.22, 11.1, 11.4, 11.7], "bonds_at_the_saddle": "Al–H 2.01 Å", "log10_prefactor": 13.4}, {"step": "AlH(N(CH3)3)* → Al(N(CH3)3)* + H*", "times": "4", "rev-vdW-DF2": [-0.18, 0.29, 10.4, 10.9, 11.2], "r²SCAN+rVV10": [-0.35, 0.22, 11.1, 11.5, 11.7], "optB88-vdW": [-0.14, 0.31, 10.2, 10.7, 11.1], "RPBE": [-0.25, 0.29, 10.3, 10.8, 11.2], "bonds_at_the_saddle": "Al–H 2.13 Å", "log10_prefactor": 13.4}, {"step": "Al(dmap)* + H* → AlH(dmap)*", "times": "2", "rev-vdW-DF2": [0.12, 0.52, 7.7, 8.7, 9.3], "r²SCAN+rVV10": [0.22, 0.58, 7.1, 8.1, 8.9], "optB88-vdW": [-0.01, 0.49, 8.1, 8.9, 9.5], "RPBE": [0.12, 0.6, 6.8, 7.9, 8.7], "bonds_at_the_saddle": "Al–H 2.25 Å", "log10_prefactor": 13.2}, {"step": "AlH(dmap)* + H* → AlH2(dmap)*", "times": "2", "rev-vdW-DF2": [0.33, 0.62, 6.1, 7.2, 8.0], "r²SCAN+rVV10": [0.36, 0.68, 5.5, 6.7, 7.6], "optB88-vdW": [0.35, 0.62, 6.1, 7.2, 8.0], "RPBE": [0.38, 0.71, 5.1, 6.4, 7.4], "bonds_at_the_saddle": "Al–H 1.86 Å", "log10_prefactor": 12.7}, {"step": "AlH2(dmap)* → AlH2(dmap)(g)", "times": "2", "rev-vdW-DF2": [1.74, 1.74, 0.2, 3.3, 5.4], "r²SCAN+rVV10": [2.23, 2.23, -5.1, -1.1, 1.7], "optB88-vdW": [1.74, 1.74, 0.2, 3.3, 5.4], "RPBE": [0.61, 0.61, 12.2, 13.1, 13.1], "log10_prefactor": 18.6}, {"step": "Al(N(CH3)3)* → Al* + N(CH3)3*", "times": "4", "rev-vdW-DF2": [0.11, 0.69, 6.3, 7.5, 8.4], "r²SCAN+rVV10": [0.08, 0.86, 4.5, 6.0, 7.1], "optB88-vdW": [0.1, 0.67, 6.5, 7.7, 8.6], "RPBE": [0.3, 0.61, 7.2, 8.3, 9.0], "bonds_at_the_saddle": "Al–N 3.21 Å", "log10_prefactor": 13.6}, {"step": "N(CH3)3* → N(CH3)3(g)", "times": "4", "rev-vdW-DF2": [1.04, 1.04, 6.4, 8.1, 9.3], "r²SCAN+rVV10": [1.25, 1.25, 4.3, 6.3, 7.8], "optB88-vdW": [1.1, 1.1, 5.8, 7.6, 8.9], "RPBE": [0.23, 0.23, 13.0, 13.1, 13.1], "log10_prefactor": 17.3}, {"step": "2 H* → H2*", "times": "4", "rev-vdW-DF2": [0.45, 1.13, 1.8, 3.9, 5.4], "r²SCAN+rVV10": [0.78, 1.2, 1.1, 3.3, 4.8], "optB88-vdW": [0.41, 1.2, 1.1, 3.3, 4.9], "RPBE": [0.34, 1.17, 1.5, 3.6, 5.1], "bonds_at_the_saddle": "H–H 1.23 Å", "log10_prefactor": 13.9}, {"step": "H2* → H2(g)", "times": "4", "rev-vdW-DF2": [0.04, 0.04, 11.5, 11.4, 11.4], "r²SCAN+rVV10": [0.04, 0.04, 11.6, 11.5, 11.4], "optB88-vdW": [0.06, 0.06, 11.4, 11.3, 11.3], "RPBE": [-0.01, 0.0, 12.1, 11.9, 11.7], "log10_prefactor": 11.8}, {"step": "Al* → Al(s)", "times": "2", "reaction_energy_eV": {"rev-vdW-DF2": -0.02, "r²SCAN+rVV10": 0.05, "optB88-vdW": -0.02, "RPBE": -0.04}}]}]}, "competing_reactions": {"fastest_steps_of_each_reactant_and_ligand": {"Cu(dmap)2*": [{"step": "Cu(dmap)2* → Cu(dmap)* + dmap*, with no saddle by assumption", "values": "as above"}, {"step": "Cu(dmap)2* → Cu(dmap)* + dmap*", "rev-vdW-DF2": [-1.47, 0.22, 9.9, 10.3, 10.6], "r²SCAN+rVV10": [-1.61, 0.17, 10.4, 10.7, 10.9], "optB88-vdW": [-1.38, 0.21, 9.9, 10.3, 10.6], "RPBE": [-1.08, 0.31, 8.9, 9.5, 9.9], "bonds_at_the_saddle": "Cu–N 2.89 Å", "log10_prefactor": 12.2}, {"step": "Cu(dmap)2* + H* → Cu(dmap)* + Hdmap*", "note": "Its top isn't a converged saddle, but is held where a learned potential's was.", "rev-vdW-DF2": [-0.53, 5.1, 6.5, 7.5], "r²SCAN+rVV10": [-0.58, 0.79, 4.7, 6.1, 7.1], "optB88-vdW": [-0.35, 0.79, 4.7, 6.2, 7.2], "RPBE": [-0.3, 0.79, 4.7, 6.1, 7.1], "log10_prefactor": 13.1}, {"step": "Cu(dmap)2* → Cu(dmap)2(g)", "rev-vdW-DF2": [4.11, 4.11, -24.9, -17.5, -12.3], "r²SCAN+rVV10": [4.27, 4.27, -26.6, -18.9, -13.5], "optB88-vdW": [4.36, 4.36, -27.5, -19.6, -14.1], "RPBE": [2.34, 2.34, -6.1, -1.9, 1.0], "log10_prefactor": 18.7}], "AlH3(N(CH3)3)*": [{"step": "AlH3(N(CH3)3)* → AlH2(N(CH3)3)* + H*", "values": "as above"}, {"step": "AlH3(N(CH3)3)* → AlH3* + N(CH3)3*", "rev-vdW-DF2": [-0.05, 0.65, 7.0, 8.2, 9.0], "r²SCAN+rVV10": [-0.08, 0.8, 5.4, 6.9, 7.9], "optB88-vdW": [-0.05, 0.62, 7.3, 8.4, 9.2], "RPBE": [-0.02, 0.51, 8.5, 9.4, 10.0], "bonds_at_the_saddle": "Al–N 3.19 Å", "log10_prefactor": 13.9}, {"step": "AlH3(N(CH3)3)* → AlH3(N(CH3)3)(g)", "rev-vdW-DF2": [1.18, 1.18, 5.3, 7.4, 8.8], "r²SCAN+rVV10": [1.4, 1.4, 3.0, 5.5, 7.2], "optB88-vdW": [1.16, 1.16, 5.6, 7.6, 9.0], "RPBE": [0.29, 0.29, 13.0, 13.1, 13.1], "log10_prefactor": 17.8}], "dmap*": [{"step": "dmap* → CH3CHCH2N(CH3)CH3* + O*", "rev-vdW-DF2": [-0.69, 1.14, 2.2, 4.1, 5.5], "r²SCAN+rVV10": [-0.81, 0.94, 4.3, 5.9, 7.0], "optB88-vdW": [-0.81, 1.12, 2.5, 4.3, 5.7], "RPBE": [-0.42, 1.17, 1.9, 3.9, 5.3], "bonds_at_the_saddle": "C–O 2.32 Å", "log10_prefactor": 14.2}, {"step": "dmap* → CH3N(CH3)CH2C(CH3)O* + H*", "rev-vdW-DF2": [0.7, 1.66, -2.6, 0.2, 2.2], "r²SCAN+rVV10": [0.46, 1.66, -2.6, 0.2, 2.2], "optB88-vdW": [0.79, 1.72, -3.2, -0.3, 1.7], "RPBE": [0.86, 1.67, -2.7, 0.1, 2.1], "bonds_at_the_saddle": "C–H 2.13 Å", "log10_prefactor": 14.8}, {"step": "dmap* → CH3N(CH2)CH2CH(CH3)O* + H*", "rev-vdW-DF2": [0.52, 1.68, -3.5, -0.6, 1.4], "r²SCAN+rVV10": [0.41, 1.48, -1.4, 1.1, 2.9], "optB88-vdW": [0.52, 1.79, -4.6, -1.6, 0.6], "RPBE": [0.57, 1.87, -5.5, -2.3, 0.0], "bonds_at_the_saddle": "C–H 1.64 Å", "log10_prefactor": 14.1}], "N(CH3)3*": [{"step": "N(CH3)3* → N(CH3)3(g)", "values": "as above"}, {"step": "N(CH3)3* → CH3N(CH2)CH3* + H*", "rev-vdW-DF2": [0.36, 1.56, -2.4, 0.2, 2.1], "r²SCAN+rVV10": [0.23, 1.48, -1.5, 0.9, 2.7], "optB88-vdW": [0.37, 1.65, -3.4, -0.6, 1.4], "RPBE": [0.53, 1.73, -4.2, -1.2, 0.8], "bonds_at_the_saddle": "C–H 1.67 Å", "log10_prefactor": 13.9}]}, "the_precursor_alone": {"about": "One dose and purge of the precursor on the clean face at 400 °C, in rev-vdW-DF2's simulation.", "gases_given_off_less_taken_up_per_nm2": {"Cu(dmap)2(g)": -28, "Hdmap(g)": 24, "CH3N(CH3)CH2C(CH3)O(g)": 14, "CH3CHCHN(CH3)CH3(g)": 13, "CH3CHCH2(g)": 2.2, "H2(g)": 1.9, "CH3NCH2(g)": 1.7}, "left_on_each_nm2": {"O*": 15, "Cu*": 6.5, "Al(dmap)*": 2.5}, "one_of_its_routes": "1/5 CuAl2(s) + Cu(dmap)2(g) → 2/5 Cu3Al(s) + Hdmap(g) + CH3N(CH3)CH2C(CH3)O(g)", "steps": [{"step": "Cu(dmap)2(g) → Cu(dmap)2*", "values": "as above"}, {"step": "Cu(dmap)2* → Cu(dmap)* + dmap*, with no saddle by assumption", "values": "as above"}, {"step": "Cu(dmap)* → Cu* + dmap*", "values": "as above"}, {"step": "dmap* → CH3N(CH3)CH2C(CH3)O* + H*", "values": "as above"}, {"step": "dmap* + H* → Hdmap*", "rev-vdW-DF2": [0.94, 1.28, 0.6, 2.9, 4.5], "r²SCAN+rVV10": [1.03, 1.44, -1.1, 1.5, 3.3], "optB88-vdW": [1.04, 1.37, -0.4, 2.1, 3.8], "RPBE": [0.78, 1.22, 1.3, 3.5, 5.0], "bonds_at_the_saddle": "O–H 1.38 Å", "log10_prefactor": 14.2}, {"step": "Hdmap* → Hdmap(g)", "rev-vdW-DF2": [1.43, 1.43, 3.9, 6.3, 8.0], "r²SCAN+rVV10": [1.63, 1.63, 1.7, 4.6, 6.5], "optB88-vdW": [1.52, 1.52, 2.9, 5.5, 7.4], "RPBE": [0.16, 0.16, 13.0, 13.1, 13.1], "log10_prefactor": 18.9}, {"step": "CH3N(CH3)CH2C(CH3)O* → CH3N(CH3)CH2C(CH3)O(g)", "rev-vdW-DF2": [2.09, 2.09, -1.0, 2.7, 5.2], "r²SCAN+rVV10": [2.41, 2.41, -4.5, -0.2, 2.8], "optB88-vdW": [2.16, 2.16, -1.9, 2.0, 4.7], "RPBE": [0.48, 0.48, 13.0, 13.1, 13.1], "log10_prefactor": 21.0}, {"step": "Cu* → Cu(s)", "values": "as above"}, {"step": "3/5 CuAl2(s) → 1/5 Cu3Al(s) + Al*", "times": "1/3", "reaction_energy_eV": {"rev-vdW-DF2": 0.17, "r²SCAN+rVV10": 0.07, "optB88-vdW": 0.18, "RPBE": 0.17}}, {"step": "3 Cu(s) + Al* → Cu3Al(s)", "times": "1/3", "reaction_energy_eV": {"rev-vdW-DF2": -0.78, "r²SCAN+rVV10": -0.77, "RPBE": -0.78}}]}, "by_thermodynamics": {"about": "Each reactant's most favourable overall reaction by itself or with the film, whatever its rate, among the calculated solids and this network's gases, by rev-vdW-DF2's free energy at 300 °C.", "Cu(dmap)2": {"reaction": "53/3 CuAl2(s) + Cu(dmap)2(g) → 2/3 Al2O3(s) + 10/3 Al4C3(s) + 56/3 CuAl(s) + 2 AlN(s) + 12 H2(g)", "electronic energy, and free energy at 200, 300 and 400 °C with each gas at 1 bar, in eV": {"rev-vdW-DF2": [-14.65, -22.4, -23.42, -24.47], "r²SCAN+rVV10": [-16.7, -24.45, -25.47, -26.52], "optB88-vdW": [-17.44, -25.18, -26.21, -27.25], "RPBE": [-9.52, -17.27, -18.29, -19.34]}, "agreement": "The functionals agree on the sign at 300 °C, where they differ by up to 7.92 eV, or 34% of its mean size."}, "AlH3(N(CH3)3)": {"reaction": "4 CuAl2(s) + AlH3(N(CH3)3)(g) → Al4C3(s) + 4 CuAl(s) + AlN(s) + 6 H2(g)", "electronic energy, and free energy at 200, 300 and 400 °C with each gas at 1 bar, in eV": {"rev-vdW-DF2": [-2.93, -6.32, -6.81, -7.31], "r²SCAN+rVV10": [-3.4, -6.79, -7.28, -7.78], "optB88-vdW": [-3.58, -6.97, -7.46, -7.96], "RPBE": [-1.53, -4.92, -5.4, -5.91]}, "agreement": "The functionals agree on the sign at 300 °C, where they differ by up to 2.06 eV, or 31% of its mean size."}}, "decomposition_in_the_gas": {"method": "Single points in Gaussian bases in our DFT code, on PBE0-D3(BJ) structures, for the single steps that a search with the learned potential OrbMol-v2 found likeliest. Saddles have transition-state theory's rates, and bonds that break without one a ceiling, from rejoining at every collision. The rates are for 10 Pa of the vapour in 100 Pa of N2, and are forward ones alone, so less is lost where the products rejoin. Surfaces, chains and routes of several steps aren't counted, and can be far faster. Against 5 measured rates of silanes' and aluminium alkyls' eliminations at high pressure, the rates were off by a mean factor of 18.1 in ωB97M-V, 19.8 in PBE0-D3(BJ) and 86.0 in r²SCAN-D4. As free-energy barriers, in ωB97M-V, 8 differences between them of over 0.2 eV (0.68 on average) were 29% off, and 100% had the right sign. So ωB97M-V missed our pass mark (tenfold, with differences under 50% off and 85% right in sign). No transition metal's rate was checked, nor the slowing at low pressure. These rates aren't in the simulation.", "Cu(dmap)2": {"fastest_at_400_°C": "Cu(dmap)2 → CuH(dmap) + CH3N(CH3)CH2C(CH3)O", "log10 of the calculated channels' forward rate per second at 200, 300 and 400 °C": {"ωB97M-V": [-3.4, -0.4, 1.7], "PBE0-D3(BJ)": [-2.5, 0.4, 2.4], "r²SCAN-D4": [-1.3, 1.3, 3.2], "ωB97M(2)": [-3.2, -0.2, 1.9]}}, "AlH3(N(CH3)3)": {"fastest_at_400_°C": "AlH3(N(CH3)3) → AlH3 + N(CH3)3", "log10 of a ceiling on the calculated channels' forward rate per second at 200, 300 and 400 °C": {"ωB97M-V": [2.3, 4.2, 5.3], "PBE0-D3(BJ)": [2.3, 4.2, 5.3], "r²SCAN-D4": [2.0, 4.1, 5.2], "ωB97M(2)": [2.2, 4.2, 5.3], "CCSD(T)": [2.1, 4.1, 5.3]}}}}, "simulated_growth": {"about": "Simulated every 25 °C. Growth is the metal's atoms a nm² in the last cycle, and counts from 0.15. It's unlimited, as in chemical vapour deposition, if it's over 30 or if a dose of the precursor by itself still deposits over a quarter as much after 200 to 1,900 s of it, on the shared steps, which lack any traps or routes that this cycle's add. That deposit may then still be changing, by tenfold or more. What one reactant deposits otherwise is named at about that share, and etching is a net loss of the metal. Such rates assume an endless supply of gas. Self-limited growth needn't be saturated, since the cycle may clear the residues that stop a reactant by itself. A window is where growth is self-limited, the metal's share of the deposit is within 9 at.% of the film's, the precursor doesn't go on depositing with its residues, and no foreign solid is named. One is named only if it's favoured at the end of every dose (in unlimited growth, of the precursor's), among the elements and the incomplete set of compounds, nearly all binary, that were calculated. The face also has to hold over one atom a nm² of each of its foreign elements, even if only in whole ligands, so a solid may be favoured within a window too. Of several, the one that gains most for each of its atoms is named, though another may be more stable. Where the cycles swing, and no solid passes that test in all of them, one that passes it in over half of them is named. All four functionals put every checked deposition from a halide, a carbonyl or RuO4 too far uphill, by about half of its enthalpy's mean size, so a lack of growth, or etching, may be false even where they agree.", "doubt": "As the precursor lands, a ligand already lets go of much of its hold on the metal, so its binding includes that, and its first barriers aren't those of the whole molecule. Whether a search finds such a form is partly chance, and can make similar precursors' binding differ by over 2 eV. The precursor's carbon has no sink in the model's main runs, so any that stays shuts the face, and limits the growth by assumption. A lack of deposition by the precursor alone, or a window's upper end, is therefore no sign that it's stable. In the other limit, if its carbon can also become graphite with no barrier, which may be too easy, the precursor alone still stops up to 650 °C in rev-vdW-DF2. Other residues, or fragments that don't reach bare C, can still shut the face, so that is no sign of stability either. No calculated solid limits how fast AlH3 can leave, so that volatility is assumed. At 125 to 150 °C in rev-vdW-DF2; 175 °C in optB88-vdW; 50 °C in RPBE the cycles don't settle, but swing, and their mean is given. Such swings need the model's uniform layer, and may not be real. Near or below the simulated amounts of Cu*, dmap* and O*, DFT's layers rebuild the face or react, so their saturation is unsure, and a real face may go on reacting.", "rev-vdW-DF2": {"outcomes": {"50 °C": "no growth of CuAl2, with solid Al2O3 favoured; the co-reactant by itself, from the clean face, goes on depositing its own metal", "75 to 100 °C": "no growth of CuAl2, with solid C favoured; the co-reactant by itself, from the clean face, goes on depositing its own metal", "125 °C": "the cycles deposit an excess of the co-reactant's metal, with solid Al2O3 favoured; the co-reactant by itself, from the clean face, goes on depositing its own metal", "150 °C": "the cycles deposit an excess of the co-reactant's metal, with solid C favoured; the co-reactant by itself, from the clean face, goes on depositing its own metal", "175 to 425 °C": "the cycles deposit an excess of the co-reactant's metal, off the film's composition, with solid Al2O3 favoured; the co-reactant by itself, from the clean face, goes on depositing its own metal", "450 to 650 °C": "the cycles deposit an excess of the co-reactant's metal, off the film's composition, with solid Al2O3 favoured; a dose converts or removes nearly all of the main solid within reach, so the amounts may depend on that assumed depth; the co-reactant by itself, from the clean face, goes on depositing its own metal"}, "°C": [100, 150, 200, 250, 300, 350, 400], "Cu in a cycle": [0.011, 0.12, 1.4, 1.4, 1.4, 2.4, 3.7], "Al in a cycle": [0, 28, 35000, 180000, 730000, 2300000, 5600000], "Cu from the precursor alone, with no sink for its carbon": [0, 0.012, 0.027, 0.027, 0.024, 0.013, 0.027], "Cu from the precursor alone, if its residues can form solids, and its carbon graphite, with no barrier": [0, 0.012, 0.027, 0.028, 0.026, 0.014, 0.0084], "atoms from AlH3(N(CH3)3) alone, in one dose after a long exposure of the clean face": [9600, 130000, 910000, 3600000, 8500000, 11000000, 11000000], "still_changing_in_the_last_cycle": "225 to 250 °C", "where_the_layer_swings_from_cycle_to_cycle_so_that_the_last_ones'_mean_is_given": "125 to 150 °C", "C left in broken ligands by its first dose": [0.4, 1.0, 1.1, 0.012, 0.0088, 0.02, 0.034], "at_100_°C_where_the_cycles_give_no_growth": {"left_on_each_nm2": {"Al*": 13, "O*": 3.7, "dmap*": 3.1, "Al(dmap)*": 2.5}, "most_limiting_step": "dmap* → CH3N(CH3)CH2C(CH3)O* + H*, in the dose and purge of Cu(dmap)2. Its barrier on the bare face is 1.66 eV. Made ten times faster both ways, it raises the growth a few cycles later from 0.011 to 0.059, the most of 10 tried that pile up no residue. Over the last 20 of 200 more cycles the mean growth is 0.046 with that haste, and 0.0097 without."}}, "r²SCAN+rVV10": {"outcomes": {"50 °C": "the cycles deposit an excess of the co-reactant's metal, off the film's composition, with solid Al2O3 favoured; the co-reactant by itself, from the clean face, goes on depositing its own metal", "75 °C": "no growth of CuAl2, with solid Al2O3 favoured; the co-reactant by itself, from the clean face, goes on depositing its own metal", "100 to 650 °C": "the cycles deposit an excess of the co-reactant's metal, off the film's composition, with solid Al2O3 favoured; the co-reactant by itself, from the clean face, goes on depositing its own metal"}, "°C": [100, 150, 200, 250, 300, 350, 400], "Cu in a cycle": [2.5, 1.8, 1.3, 1.1, 0.15, 0.85, 1.0], "Al in a cycle": [3000, 61000, 280000, 1100000, 3200000, 7100000, 10000000], "Cu from the precursor alone, with no sink for its carbon": [0, 0.025, 0, 0, 0, 0, 0], "Cu from the precursor alone, if its residues can form solids, and its carbon graphite, with no barrier": [0, 0.025, 0, 0, 0, 0, 0], "atoms from AlH3(N(CH3)3) alone, in one dose after a long exposure of the clean face": [5300, 110000, 1200000, 8000000, 12000000, 11000000, 11000000], "still_changing_in_the_last_cycle": "300 to 525 °C", "C left in broken ligands by its first dose": [0.65, 1.4, 2.4, 0.33, 0, 0.0056, 0.0093]}, "optB88-vdW": {"outcomes": {"50 °C": "no growth of CuAl2, with solid Al2O3 favoured; the co-reactant by itself, from the clean face, goes on depositing its own metal", "75 to 175 °C": "no growth of CuAl2, with solid C favoured; the co-reactant by itself, from the clean face, goes on depositing its own metal", "200 to 500 °C": "the cycles deposit an excess of the co-reactant's metal, off the film's composition, with solid Al2O3 favoured; the co-reactant by itself, from the clean face, goes on depositing its own metal", "525 to 650 °C": "the cycles deposit an excess of the co-reactant's metal, off the film's composition, with solid Al2O3 favoured; a dose converts or removes nearly all of the main solid within reach, so the amounts may depend on that assumed depth; the co-reactant by itself, from the clean face, goes on depositing its own metal"}, "°C": [100, 150, 200, 250, 300, 350, 400], "Cu in a cycle": [0, 0.065, 1.4, 1.8, 1.2, 1.3, 1.5], "Al in a cycle": [0, 0.059, 740, 15000, 74000, 290000, 960000], "Cu from the precursor alone, with no sink for its carbon": [0, 0.03, 0.063, 0.026, 0.016, 0.028, 0.016], "Cu from the precursor alone, if its residues can form solids, and its carbon graphite, with no barrier": [0, 0.03, 0.063, 0.027, 0.016, 0.015, 0.0085], "atoms from AlH3(N(CH3)3) alone, in one dose after a long exposure of the clean face": [310, 6500, 67000, 340000, 1200000, 2900000, 5800000], "still_changing_in_the_last_cycle": "125, 200, 250 to 275 and 400 °C", "where_the_layer_swings_from_cycle_to_cycle_so_that_the_last_ones'_mean_is_given": "175 °C", "C left in broken ligands by its first dose": [0, 4.8, 4.0, 0.026, 0, 0.015, 0.031], "at_175_°C_where_the_cycles_give_no_growth": {"left_on_each_nm2": {"O*": 14, "Al*": 9.3, "Al(dmap)*": 2.5, "dmap*": 0.17}}}, "RPBE": {"outcomes": {"50 to 75 °C": "growth, off the film's composition, with solid Al2O3 favoured; the co-reactant by itself, from the clean face, goes on depositing its own metal", "100 °C": "no growth of CuAl2, with solid Al2O3 favoured; the co-reactant by itself, from the clean face, goes on depositing its own metal", "125 °C": "growth, off the film's composition, with solid Al2O3 favoured; the co-reactant by itself, from the clean face, goes on depositing its own metal", "150 to 650 °C": "the cycles deposit an excess of the co-reactant's metal, off the film's composition, with solid Al2O3 favoured; the co-reactant by itself, from the clean face, goes on depositing its own metal"}, "°C": [100, 150, 200, 250, 300, 350, 400], "Cu in a cycle": [0, 1.5, 1.2, 0.3, 1.2, 0.52, 0.73], "Al in a cycle": [0, 580, 1900, 2000, 1800, 1700, 1600], "Cu from the precursor alone, with no sink for its carbon": [0.029, 0, 0, 0, 0, 0, 0], "Cu from the precursor alone, if its residues can form solids, and its carbon graphite, with no barrier": [0.023, 0, 0, 0, 0, 0, 0], "atoms from AlH3(N(CH3)3) alone, in one dose after a long exposure of the clean face": [75, 740, 2000, 2000, 1800, 1700, 1600], "still_changing_in_the_last_cycle": "75 to 125 and 225 to 475 °C", "earlier_cycles_that_did_grow_where_the_last_doesn't,_if_ten_or_more": {"100 °C": 71}, "where_the_layer_swings_from_cycle_to_cycle_so_that_the_last_ones'_mean_is_given": "50 °C", "C left in broken ligands by its first dose": [0.006, 0.0095, 0.015, 0, 0, 0, 0]}, "rev-vdW-DF2, if every adsorbate crowds every other": {"50 to 650 °C": "no growth of CuAl2, with solid Al2O3 favoured; the co-reactant by itself, from the clean face, goes on depositing its own metal"}}, "one_simulated_cycle": {"about": "Cycle 100 of rev-vdW-DF2's simulation at 175 °C, on each nm². Only the largest amounts are given.", "doses": [{"dose": "Cu(dmap)2", "gases_given_off_less_taken_up": {"Cu(dmap)2(g)": -1.4, "N(CH3)3(g)": 0.66, "CH3N(CH3)CH2C(CH3)O(g)": 0.13, "AlH2(dmap)(g)": 0.1, "Hdmap(g)": 0.041}, "left_after_its_purge": {"O*": 15, "Al*": 13, "Al(dmap)*": 2.5, "dmap*": 0.051}, "change_in_solids": {"Al(s)": -4.7, "CuAl2(s)": 1.3, "Cu2Al3(s)": 0.038, "CuAl(s)": 0.027}}, {"dose": "AlH3(N(CH3)3)", "gases_given_off_less_taken_up": {"H2(g)": 18000, "AlH3(N(CH3)3)(g)": -12000, "N(CH3)3(g)": 12000, "AlH3(g)": 3.6, "AlH2(dmap)(g)": 2.5}, "left_after_its_purge": {"O*": 15, "Al*": 13, "Al(N(CH3)3)*": 0.66, "H*": 0.11}, "change_in_solids": {"Al(s)": 12000}}]}, "simulated_window_up_to_400_°C": {"rev-vdW-DF2": "none", "r²SCAN+rVV10": "none", "optB88-vdW": "none", "RPBE": "none", "agreement": "No functional has one.", "rev-vdW-DF2, if every adsorbate crowds every other": "none"}}